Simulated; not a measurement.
{"formula": "Rh5PtZn6", "space_group": "Cmmm", "property": "Bader charges", "method": {"name": "r²SCAN, with Bader's analysis of the density", "program": "our DFT code", "known_error": "In our tests on over 100 crystals, our DFT code's and VASP's mean charges of an element differed by 0.01 e in the median, and by about 0.3 e at most, in perchlorates, where our DFT code's match a calculation with all the electrons."}, "notes": ["Sites are numbered by element in the order of the structure's list, and are given only where an element's atoms differ by 0.05 e or more.", "A Bader charge is not an oxidation state: in a salt it's usually smaller, and in an alloy it also counts how the atoms share the space.", "Our own script averages the atoms' charges, and gives any maximum of the density on a bond between two like atoms of a non-metal or metalloid to those atoms.", "Electrons between the atoms, as in an electride, count as an atom's unless the density has a maximum there.", "The values leave out spin–orbit coupling."], "structure": {"cell": {"a": 4.232, "b": 12.696, "c": 5.991}, "sites": [["Rh", "2a", 0, 0, 0], ["Rh", "4i", 0, 0.3333, 0], ["Rh", "4j", 0, 0.334, 0.5], ["Pt", "2d", 0, 0, 0.5], ["Zn", "4l", 0, 0.5, 0.2454], ["Zn", "8n", 0, 0.1682, 0.2483]], "relaxed_in": "r²SCAN", "starting_structure": "a calculated one from the Alexandria database"}, "values": {"mean_charges_e": {"Rh": -0.45, "Pt": -0.77, "Zn": 0.51}, "charges_of_unlike_sites_e": {"Rh1": -0.43, "Rh2": -0.49, "Rh3": -0.43}, "mean_basin_volumes_Å3": {"Rh": 16.1, "Pt": 18.3, "Zn": 10.3}}, "ground_state": {"method": "r²SCAN", "program": "our DFT code", "energy_above_hull_meV_per_atom": 2, "magnetic_order": "none"}, "run_times": {"this_property": ["Our DFT code, r²SCAN single point with Bader charges (12 atoms, 540 k-points): 45 s on 4 vCPUs (AMD EPYC)."]}}